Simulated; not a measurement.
{"material": "amorphous Ge₁₈Te₈₂", "nominal_atomic_percent": {"Ge": 18.0, "Te": 82.0}, "how_its_cells_were_made": "A learned potential (a NEP) cooled 6 melts of about 100 atoms (starting temperature 1200 K) at 0.7 K/ps, under 0.3 GPa, and another, PET-MAD, annealed them. VASP, in r²SCAN+rVV10 without spin, then relaxed each glass's atoms and volume at 0 K. The melts were cooled under a load, which was chosen to bring six trial glasses near their measured densities. So fast a quench leaves more disorder than a real glass has, and the composition may really crystallise or unmix.", "cell": "Number 5 of 6. One cell's values scatter about the glass's.", "atoms_in_the_cell": {"Ge": 18, "Te": 82}, "structure": {"method": "A learned potential's quench, last relaxed in r²SCAN+rVV10 by our DFT code.", "cubic_cell_side_angstrom": 15.213, "positions_angstrom": {"Ge": [[3.45, 10.15, 12.48], [8.55, 3.57, 8.41], [14.43, 14.02, 11.09], [0.14, 9.98, 11.13], [2.51, 13.38, 3.06], [12.28, 12.38, 8.49], [8.86, 14.33, 1.56], [7.69, 14.36, 13.07], [3.79, 6.46, 13.17], [0.41, 10.31, 2.86], [0.36, 4.32, 13.47], [11.87, 9.45, 2.64], [6.91, 4.05, 11.09], [8.98, 10.01, 5.71], [12.31, 6.65, 14.77], [0.78, 0.27, 0.54], [6.18, 9.41, 3.12], [5.56, 6.22, 1.12]], "Te": [[0.17, 14.5, 2.87], [14.91, 6.54, 8.64], [5.09, 8.22, 11.72], [8.13, 15.01, 3.94], [7.02, 2.38, 3.44], [1.4, 13.46, 14.23], [6.49, 11.99, 3.43], [5.03, 11.55, 14.09], [4.79, 4.0, 12.81], [8.73, 7.14, 13.12], [13.7, 11.89, 12.38], [13.55, 4.58, 11.66], [9.69, 2.46, 6.12], [5.84, 2.41, 9.31], [11.75, 4.72, 3.1], [10.33, 8.96, 11.77], [11.04, 4.74, 9.1], [4.23, 7.49, 6.26], [8.1, 8.03, 4.24], [11.95, 2.36, 7.92], [4.46, 14.69, 1.91], [4.7, 4.88, 8.62], [7.98, 6.38, 10.43], [7.94, 0.83, 15.06], [5.62, 5.19, 3.56], [9.96, 5.09, 5.16], [6.42, 8.69, 0.63], [12.81, 14.95, 5.67], [11.91, 1.07, 3.45], [8.43, 0.48, 10.91], [0.9, 4.02, 7.61], [8.15, 11.88, 0.99], [7.3, 5.64, 7.35], [7.45, 10.73, 10.93], [14.71, 5.91, 0.28], [13.97, 1.94, 15.15], [2.48, 11.2, 1.57], [5.37, 14.59, 5.95], [8.96, 2.89, 12.23], [8.51, 12.84, 9.43], [14.58, 4.19, 5.15], [11.53, 14.13, 1.72], [13.64, 10.75, 1.24], [2.36, 11.54, 10.59], [12.45, 9.86, 7.89], [3.73, 8.92, 3.96], [5.14, 13.9, 12.64], [0.57, 7.74, 3.27], [12.8, 7.69, 12.42], [4.97, 14.25, 8.69], [13.33, 8.18, 4.45], [2.47, 0.34, 8.94], [14.73, 13.46, 8.54], [12.49, 6.2, 7.2], [12.22, 0.04, 14.19], [1.91, 1.3, 6.37], [3.03, 1.65, 0.98], [10.5, 8.01, 0.91], [1.25, 0.05, 12.16], [12.38, 0.44, 11.17], [9.79, 9.24, 8.08], [6.33, 9.53, 8.66], [2.89, 4.99, 4.22], [9.23, 12.32, 13.53], [14.27, 2.31, 10.11], [10.8, 11.29, 4.28], [4.6, 2.01, 5.43], [3.05, 6.26, 0.49], [0.48, 8.86, 7.05], [1.59, 6.31, 11.78], [1.13, 2.85, 3.43], [2.68, 12.74, 5.59], [6.71, 11.25, 6.34], [2.5, 3.86, 10.52], [9.58, 3.97, 1.41], [11.29, 4.21, 14.42], [10.57, 13.65, 6.88], [1.26, 9.14, 13.53], [11.09, 12.44, 10.85], [6.96, 4.62, 14.78], [2.99, 9.27, 8.1], [0.17, 11.48, 5.25]]}}, "density": {"method": "The volume that VASP's r²SCAN+rVV10 gave after the learned potential's quench.", "known_error": "It was about 4% under the measured density in 32 chalcogenide glasses and films.", "g_per_cm3": 5.55}, "thermal_conductivity": {"method": "Calculated by the harmonic theory of Allen and Feldman, in r²SCAN+rVV10 without spin, by our plane-wave PAW DFT code. That relaxed the cell's atoms again at its volume, to 0.003 eV/Å, and found its force constants by perturbation theory, at 300 eV and Γ. They were interpolated to 4×4×4 wavevectors, with the long-ranged forces of the Born charges. A mode's diffusivity sums its couplings to the others by the heat flux, and we gave that sum's delta function a Gaussian's standard deviation of 0.26 meV, which is four spacings of the lower half of the modes. The modes have Bose–Einstein statistics, and the structure is frozen at every temperature. Anharmonicity, the long free paths of sound waves, any electrons' heat and a film's interfaces are left out.", "known_error": "It usually reads low, and it failed its check on changes. For about 35 chalcogenide glasses and films at room temperature, it gave a median of about 0.75 of the measured value, and 0.6 to 1.15 for eight in ten. Most bulk selenides read about 0.7, as did Ge₂Sb₂Te₅, the best-measured film, while one laboratory's films and two Te-rich glasses mostly read high. It followed the changes among bulk Ge–Ga–Se glasses, but among like tellurides it did worse than assuming none. Other temperatures are unchecked, and many such glasses soften or crystallise below 600 K.", "at_300_k_w_per_m_k": 0.136, "along_x_y_and_z_at_300_k_w_per_m_k": [0.134, 0.122, 0.152], "by_temperature_w_per_m_k": {"100 K": 0.129, "150 K": 0.133, "200 K": 0.135, "250 K": 0.136, "300 K": 0.136, "400 K": 0.136, "500 K": 0.137, "600 K": 0.137}}, "dielectric_response": {"method": "Perturbation theory in r²SCAN+rVV10 by our DFT code, on one shifted k-point, with the ions' part from the harmonic modes at Γ. One soft mode can dominate that part in a cell.", "known_error": "These weren't checked against measurements, and defect levels in a quenched cell's gap can inflate them. In 99 chalcogenide cells the electronic constant was a median 6% above that of a method in VASP, and the static one 9%. In this cell, the program warned that the k-points may be too few for this response.", "electronic_dielectric_constant": 19.7, "static_dielectric_constant": 83.6, "mean_born_charges_e": {"Ge": 2.18, "Te": -0.48}}, "run_times": ["r²SCAN+rVV10 relaxation, perturbation theory with a field and Allen–Feldman sums in our DFT code (100 atoms): 3,714 s on 16 vCPUs (AMD EPYC)."]}